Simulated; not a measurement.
{"formula": "Rh", "space_group": "Fm-3m", "property": "sound speeds, the Debye temperature, and rough estimates of the thermal conductivity", "method": {"name": "Christoffel's equation for sound, starting from the crystal as relaxed in revTPSS", "program": "VASP 6.6.1", "run_in": "revTPSS", "by_quantity": ["Debye temperature, longitudinal speed of sound, transverse speed of sound: revTPSS, from the elastic constants"], "in_general": "The elastic constants, from strained cells in the ground state's own method, give the speeds and the Debye temperature. Cahill's model gives the conductivity of a glass, and Slack's formula a rough one for the crystal, with no scattering calculated and the anharmonicity guessed from Poisson's ratio. In our test on 51 measured crystals, with r²SCAN's elastic constants, Slack's was typically off by a factor of 2.6, either way. The ground state's own program gives the stresses. Our own scripts fit the elastic constants to them, and apply the published formulas."}, "structure": {"cell": {"a": 3.783}, "sites": [["Rh", "4a", 0, 0, 0]], "relaxed_in": "revTPSS", "starting_structure": "a measured one from the Crystallography Open Database"}, "values": {"longitudinal_sound_speed_of_a_polycrystal_in_km/s": 6.51, "shear_sound_speed_of_a_polycrystal_in_km/s": 3.74, "Debye_mean_of_the_sound_speeds_in_km/s": 4.13, "highest_sound_speed_in_any_direction_in_km/s": 6.82, "lowest_sound_speed_in_any_direction_in_km/s": 3.21, "acoustic_impedance_of_a_polycrystal_in_MRayl": 82.1, "Debye_temperature_from_the_elastic_constants_in_K": 516, "least_lattice_thermal_conductivity_at_300_K_by_Cahill's_model_in_W/(m_K)": 1.15, "lattice_thermal_conductivity_at_300_K_by_Slack's_formula_in_W/(m_K)": null}, "notes_on_the_results": {"notes": ["Sound, from the elastic constants by VASP's revTPSS: in a polycrystal 6.51 km/s lengthwise and 3.74 in shear, from a bulk modulus of 299 GPa, a shear modulus of 176 GPa and a density of 12.63 g/cm³. Its acoustic impedance is 82.1 MRayl.", "The three waves' speeds in km/s are 6.12, 4.14 and 4.14 along a. Over all directions they range from 3.21 to 6.82.", "Debye temperature: 516 K, from a mean speed of 4.13 km/s, which is over the single crystal's directions and weights the slowest waves most.", "Cahill's model gives 1.15 W/(m K) at 300 K for the conductivity that its lattice would have as a glass, which is roughly the least that it could have.", "In revTPSS it is a metal, whose electrons carry and scatter heat, so Slack's estimate is left out."]}, "run_times": {"this_calculation": ["The learned potential PET-OMat, finite-difference Hessian to precondition DFT's relaxation, 2 runs (1 atom): 2 s each on 4 vCPUs (AMD EPYC).", "VASP, revTPSS relaxation in a fixed cell for the elastic constants, 2 runs (1 atom, 30×30×30 k-mesh, 1 step): 3.2 to 3.3 min each on 16 vCPUs (AMD EPYC).", "Together these used 1.8 vCPU-hours."]}}